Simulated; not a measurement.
{"material": "Ba2PdP3", "space_group": "P2_1/c (14)", "method": "Plane-wave PAW DFT in our DFT code, on a perfect, fully ordered crystal, which may really be disordered, or stable only at another pressure or temperature. The main method, r²SCAN, relaxed it at 0 K within its space group, and searched its primitive cell for a lower electronic or magnetic state. Its Fermi surface is in r²SCAN, PBEsol, LAK (the meta-GGA of Lebeda, Aschebrock and Kümmel), HSE06 and r²SCAN with spin–orbit coupling, all from that structure and any moments, with no further search. Spin–orbit coupling is left out unless it's named. The interpolated bands were cut into sheets at a row of energies, for a thermal mean at 295 K, and Chambers's formula was summed over the electrons' semiclassical orbits on them, without magnetic breakdown. Except in any section on phonons, the scattering isn't calculated. Every state is assumed to have either the same mean free path λ or the same relaxation time, whose size then cancels from the weak-field Hall coefficient. In r²SCAN, PBEsol, LAK, HSE06 and r²SCAN with spin–orbit coupling the sheets are the program's coarser ones, since the run with the usual ones failed. The Hall tensors for assumed scattering in r²SCAN, PBEsol, LAK, HSE06 and r²SCAN with spin–orbit coupling, at 295 K, and any bands' parts of them, come instead from further runs, in which our own code summed the weak-field limit of Chambers's formula over the sheets' triangles, with no orbits. Those sheets were cut at the usual accuracy.", "definitions": "The Hall tensor R is that of E = (R B) × J, and is negative for electrons. Its mean is a third of its trace. The Hall density is 1/|eR|, from that mean, and counts the carriers only for a single round pocket. ρλ is the resistivity times an equal path, and its mean is that of the mean conductivity. The Hall mobility is the size of the mean R over the mean resistivity, so in an anisotropic metal it mixes directions. It's left out where the anisotropy is extreme, or puts it above the mobility for every choice of axes. The ballistic conductance is per area of the named plane. x lies along a, y in the plane of a and b, and z at right angles to both.", "tests": "Our tests, as shares of a Hall tensor's largest component (or of 0.5e-10 m³/C, if that is more), for assumed scattering: in the main method, finer meshes and sheets moved about 4,000 metals' tensors at 0 K by a median 0.3%, about one in 100 by over 10%, and the worst by 56%. Our own sum over the triangles stands in for the orbits where the usual sheets failed, where ρλ differs over tenfold between directions, or where the tensors at 0 and 295 K lie very far apart. In PBEsol, VASP with BoltzTraP2 repeated 131 cells of up to 8 atoms within a median 2.5% for equal paths and 5% for equal times, though a tenth were over about 20% off, and the worst 73%. The finer settings moved the mean transverse magnetoresistance at 100 T nm by a median 0.3% of itself and up to 20%, where it's over 0.001%. HSE06's k-mesh is twice as coarse as the others', and neither it nor the phonons' meshes were tested.", "lab_check": "Our Hall coefficients missed their lab check, which was fixed beforehand for equal paths. In 15 nonmagnetic compounds at room temperature, two of them silicides and none an aluminide, the main method's differed from the measured ones by a median 59%, with one sign wrong, and 5 of 14 elements' signs were wrong too. For equal times the compounds' differed by 57%, with no sign wrong. With the phonons' own scattering they differed by 39%, with no sign wrong, in the 14 that gave a value. Most of the measurements are of films or were read off figures, and three doubtful ones were left out. Other studies of three of our worst misses, which we looked for only afterwards, differ from those used by up to tenfold and lie nearer to ours, so these figures may overstate our errors up to twofold.", "doubts": ["Dispersion may matter to its structure, and was left out, so any weakly bound layers or chains may lie too far apart.", "Some of these results are doubtful; see the notes after them."], "with_the_phonons'_scattering": "Its phonons weren't calculated, so its stability is unchecked too.", "Hall_coefficient_at_295_K_for_assumed_scattering_1e-10_m3_C": {"r²SCAN": {"equal_mean_free_paths": {"xx": -0.89, "xz": 6.87, "yy": -1.62, "zx": 10.3, "zz": 3.95, "mean": 0.481}, "equal_relaxation_times": {"xx": 10.0, "xz": 8.11, "yy": 8.15, "zx": 13.7, "zz": 18.8, "mean": 12.3}}, "PBEsol": {"equal_mean_free_paths": {"xx": 1.3, "xz": 6.62, "yy": -0.489, "zx": 9.05, "zz": 5.06, "mean": 1.96}, "equal_relaxation_times": {"xx": 11.3, "xz": 7.53, "yy": 8.71, "zx": 11.9, "zz": 19.1, "mean": 13.0}}, "LAK": {"equal_mean_free_paths": {"xx": -0.466, "xz": 6.69, "yy": 0.076, "zx": 9.31, "zz": 1.93, "mean": 0.514}, "equal_relaxation_times": {"xx": 8.96, "xz": 8.24, "yy": 6.87, "zx": 13.4, "zz": 16.4, "mean": 10.7}}, "HSE06": {"equal_mean_free_paths": {"xx": -0.815, "xz": 8.86, "yy": -5.16, "zx": 14.8, "zz": 5.92, "mean": -0.019}, "equal_relaxation_times": {"xx": 10.3, "xz": 9.41, "yy": 7.93, "zx": 16.7, "zz": 20.5, "mean": 12.9}}, "r²SCAN with spin–orbit coupling": {"equal_mean_free_paths": {"xx": 0.699, "xz": 6.85, "yy": -2.33, "zx": 10.0, "zz": 4.8, "mean": 1.06}, "equal_relaxation_times": {"xx": 8.58, "xz": 8.94, "yy": 6.36, "zx": 15.5, "zz": 18.9, "mean": 11.3}}}, "its_mean_for_equal_paths": {"sign": "It's within 0.05e-10 m³/C of zero in at least one method, so its sign is unsure.", "range_across_methods_1e-10_m3_C": 1.98, "as_percent_of_their_mean_size": 250.0}, "from_that_mean": {"PBEsol": {"sign": "as of holes", "Hall_density_1e22_per_cm3": 3.19, "Hall_density_per_atom": 0.804, "Hall_mobility_for_each_nm_of_path_cm2_V_s": 0.417}, "r²SCAN with spin–orbit coupling": {"sign": "as of holes", "Hall_density_1e22_per_cm3": 5.91, "Hall_density_per_atom": 1.49, "Hall_mobility_for_each_nm_of_path_cm2_V_s": 0.211}}, "by_band_in_r²SCAN_for_equal_paths": {"about": "The bands near the Fermi level, upwards in energy, but for those with next to no part. Two that a screw axis sticks together on a face of the zone count as one.", "bands": [{"percent_of_the_conductivity": 53.8, "part_of_the_mean_Hall_coefficient_1e-10_m3_C": 15.5}, {"percent_of_the_conductivity": 46.2, "part_of_the_mean_Hall_coefficient_1e-10_m3_C": -15.1}]}, "magnetoresistance": {"about": "The rise of the resistivity in a field, in % and to no finer than 0.001, for equal paths. It depends only on the field times the path. A mean is over fields and currents along x, y and z. These values have no lab check.", "transverse_mean": {"r²SCAN": {"100 T nm": 4.2, "1000 T nm": 87.0}, "PBEsol": {"100 T nm": 4.3, "1000 T nm": 89.0}, "LAK": {"100 T nm": 4.4, "1000 T nm": 86.0}, "HSE06": {"100 T nm": 4.2, "1000 T nm": 86.0}, "r²SCAN with spin–orbit coupling": {"100 T nm": 4.1, "1000 T nm": 91.0}}, "longitudinal_mean": {"r²SCAN": {"100 T nm": 2.6, "1000 T nm": 41.0}, "PBEsol": {"100 T nm": 2.7, "1000 T nm": 42.0}, "LAK": {"100 T nm": 2.7, "1000 T nm": 41.0}, "HSE06": {"100 T nm": 2.7, "1000 T nm": 41.0}, "r²SCAN with spin–orbit coupling": {"100 T nm": 2.3, "1000 T nm": 38.0}}, "in_r²SCAN_at_100_T_nm": {"field along x": {"current along x": 4.2, "current along y": 4.3, "current along z": 6.4}, "field along y": {"current along x": 2.9, "current along y": 1.2, "current along z": 3.8}, "field along z": {"current along x": 4.5, "current along y": 3.5, "current along z": 2.5}}}, "Fermi_surface": {"r²SCAN": {"rho_lambda_1e-16_ohm_m2": {"xx": 77.7, "xz": 20.1, "yy": 32.2, "zx": 20.1, "zz": 61.3, "mean": 47.7}, "mean_speed_1e5_m_s": 3.19, "ballistic_conductance_1e15_S_m2": {"(001)": 0.141, "(100)": 0.127, "(010)": 0.198, "(110)": 0.161, "(101)": 0.107, "(011)": 0.191, "(111)": 0.15}}, "PBEsol": {"rho_lambda_1e-16_ohm_m2": {"xx": 73.2, "xz": 17.1, "yy": 31.6, "zx": 17.1, "zz": 61.0, "mean": 47.0}, "mean_speed_1e5_m_s": 3.03, "ballistic_conductance_1e15_S_m2": {"(001)": 0.142, "(100)": 0.13, "(010)": 0.203, "(110)": 0.165, "(101)": 0.112, "(011)": 0.193, "(111)": 0.154}}, "LAK": {"rho_lambda_1e-16_ohm_m2": {"xx": 79.4, "xz": 23.6, "yy": 31.2, "zx": 23.6, "zz": 63.4, "mean": 46.9}, "mean_speed_1e5_m_s": 3.13, "ballistic_conductance_1e15_S_m2": {"(001)": 0.14, "(100)": 0.128, "(010)": 0.204, "(110)": 0.163, "(101)": 0.105, "(011)": 0.196, "(111)": 0.151}}, "HSE06": {"rho_lambda_1e-16_ohm_m2": {"xx": 79.6, "xz": 17.7, "yy": 37.5, "zx": 17.7, "zz": 56.0, "mean": 50.5}, "mean_speed_1e5_m_s": 3.77, "ballistic_conductance_1e15_S_m2": {"(001)": 0.143, "(100)": 0.122, "(010)": 0.175, "(110)": 0.145, "(101)": 0.107, "(011)": 0.174, "(111)": 0.139}}, "r²SCAN with spin–orbit coupling": {"rho_lambda_1e-16_ohm_m2": {"xx": 80.4, "xz": 21.2, "yy": 34.4, "zx": 21.2, "zz": 63.8, "mean": 50.0}, "mean_speed_1e5_m_s": 3.01, "ballistic_conductance_1e15_S_m2": {"(001)": 0.136, "(100)": 0.121, "(010)": 0.187, "(110)": 0.153, "(101)": 0.102, "(011)": 0.18, "(111)": 0.143}}}, "at_0_K": {"Hall_coefficient_1e-10_m3_C": {"r²SCAN": {"equal_mean_free_paths": {"xx": 2.13, "xz": 4.32, "yy": -1.0, "zx": 5.68, "zz": 0.707, "mean": 0.611}, "equal_relaxation_times": {"xx": 11.5, "xz": 7.73, "yy": 9.87, "zx": 12.6, "zz": 18.7, "mean": 13.4}}, "PBEsol": {"equal_mean_free_paths": {"xx": 0.805, "xz": 6.25, "yy": -2.28, "zx": 8.83, "zz": 2.79, "mean": 0.438}, "equal_relaxation_times": {"xx": 11.6, "xz": 7.25, "yy": 10.3, "zx": 11.9, "zz": 19.6, "mean": 13.8}}, "LAK": {"equal_mean_free_paths": {"xx": 8.53, "xz": 2.17, "yy": 5.31, "zx": 0.376, "zz": 0.661, "mean": 4.83}, "equal_relaxation_times": {"xx": 10.5, "xz": 8.3, "yy": 8.33, "zx": 12.2, "zz": 15.5, "mean": 11.4}}, "HSE06": {"equal_mean_free_paths": {"xx": 3.03, "xz": 8.39, "yy": -8.24, "zx": 14.1, "zz": 6.78, "mean": 0.523}, "equal_relaxation_times": {"xx": 11.4, "xz": 9.48, "yy": 8.34, "zx": 16.8, "zz": 21.0, "mean": 13.6}}, "r²SCAN with spin–orbit coupling": {"equal_mean_free_paths": {"xx": 4.7, "xz": 3.83, "yy": -2.02, "zx": 4.47, "zz": 1.16, "mean": 1.28}, "equal_relaxation_times": {"xx": 10.6, "xz": 8.91, "yy": 8.07, "zx": 15.0, "zz": 19.4, "mean": 12.7}}}, "largest_change_of_a_component_with_finer_meshes_and_sheets_in_r²SCAN": {"equal_mean_free_paths": {"1e-10_m3_C": 0.05, "percent_of_the_largest_component": 0.9}, "equal_relaxation_times": {"1e-10_m3_C": 0.052, "percent_of_the_largest_component": 0.3}}}, "copper_calculated_likewise": {"Hall_coefficient_at_295_K_1e-10_m3_C": {"with_the_phonons'_scattering": {"r²SCAN": -0.399, "PBEsol": -0.389, "RPBE": -0.477}, "equal_mean_free_paths": {"r²SCAN": -0.357, "PBEsol": -0.358, "LAK": -0.35, "HSE06": -0.375}, "equal_relaxation_times": {"r²SCAN": -0.452, "PBEsol": -0.453, "LAK": -0.444, "HSE06": -0.472}}, "transverse_magnetoresistance_at_100_T_nm_percent": {"r²SCAN": 0.027, "PBEsol": 0.027, "LAK": 0.027, "HSE06": 0.028}}, "structure_in_r²SCAN": {"conventional_cell": {"lengths_A": [6.4995, 7.2185, 12.9156], "angles_deg": [90.0, 91.75, 90.0]}, "primitive_vectors_A": [[6.4995, 0.0, 0.0], [0.0, 7.2185, 0.0], [-0.3942, 0.0, 12.9096]], "fractional_sites": [["Ba", 0.1212, 0.2444, 0.1636], ["Ba", 0.8788, 0.7444, 0.3364], ["Ba", 0.8788, 0.7556, 0.8364], ["Ba", 0.1212, 0.2556, 0.6636], ["Ba", 0.3333, 0.7492, 0.5605], ["Ba", 0.6667, 0.2492, 0.9395], ["Ba", 0.6667, 0.2508, 0.4395], ["Ba", 0.3333, 0.7508, 0.0605], ["Pd", 0.3844, 0.6002, 0.3064], ["Pd", 0.6156, 0.1002, 0.1936], ["Pd", 0.6156, 0.3998, 0.6936], ["Pd", 0.3844, 0.8998, 0.8064], ["P", 0.1861, 0.1086, 0.9044], ["P", 0.8139, 0.6086, 0.5956], ["P", 0.8139, 0.8914, 0.0956], ["P", 0.1861, 0.3914, 0.4044], ["P", 0.1868, 0.0913, 0.4041], ["P", 0.8132, 0.5913, 0.0959], ["P", 0.8132, 0.9087, 0.5959], ["P", 0.1868, 0.4087, 0.9041], ["P", 0.4031, 0.5731, 0.8073], ["P", 0.5969, 0.0731, 0.6927], ["P", 0.5969, 0.4269, 0.1927], ["P", 0.4031, 0.9269, 0.3073]]}, "notes_on_the_results": {"doubts": ["In HSE06 the program warned of a possible lower state, with a gap or unpaired spins, though true metals can get that warning too. None was searched for.", "For a field along at least one axis, the Hall coefficient's sign depends on the scattering.", "In r²SCAN its bands' parts of the mean Hall coefficient for equal paths nearly cancel, so unequal scattering could change even its sign.", "In r²SCAN its ρλ differs 2.8-fold between directions, so a polycrystal's Hall coefficient can lie far from this mean.", "In LAK the Hall tensor's terms change sharply with energy, which our row of energies may not resolve, so at 295 K it may be 10% off or more."]}, "run_times": ["r²SCAN relaxation of the crystal, with a search for lower electronic states, in our DFT code (24 atoms): 497 s on 32 vCPUs (AMD EPYC).", "r²SCAN Fermi sheets at 295 K, with their orbits in a magnetic field, in our DFT code, in which at least one calculation stopped for want of memory: 674 s on 16 vCPUs (Intel Xeon).", "r²SCAN Fermi sheets at 295 K, with their orbits in a magnetic field, in our DFT code (24 atoms): 441 s on 16 vCPUs (Intel Xeon).", "r²SCAN Fermi sheets at 0 K, with their orbits in a magnetic field, in our DFT code, 2 runs (24 atoms): 212 to 224 s each on 16 vCPUs (Intel Xeon).", "PBEsol Fermi sheets at 295 K, with their orbits in a magnetic field, in our DFT code, in which at least one calculation stopped for want of memory: 759 s on 16 vCPUs (Intel Xeon).", "PBEsol Fermi sheets at 295 K, with their orbits in a magnetic field, in our DFT code (24 atoms): 290 s on 16 vCPUs (Intel Xeon).", "PBEsol Fermi sheets at 0 K, with their orbits in a magnetic field, in our DFT code (24 atoms): 167 s on 16 vCPUs (Intel Xeon).", "LAK Fermi sheets at 295 K, with their orbits in a magnetic field, in our DFT code, in which at least one calculation stopped for want of memory: 366 s on 16 vCPUs (Intel Xeon).", "LAK Fermi sheets at 295 K, with their orbits in a magnetic field, in our DFT code (24 atoms): 507 s on 16 vCPUs (Intel Xeon).", "LAK Fermi sheets at 0 K, with their orbits in a magnetic field, in our DFT code (24 atoms): 186 s on 16 vCPUs (Intel Xeon).", "HSE06 Fermi sheets at 295 K, with their orbits in a magnetic field, in our DFT code, in which at least one calculation stopped for want of memory: 1,322 s on 16 vCPUs (Intel Xeon).", "HSE06 Fermi sheets at 295 K, with their orbits in a magnetic field, in our DFT code (24 atoms): 469 s on 16 vCPUs (Intel Xeon).", "HSE06 Fermi sheets at 0 K, with their orbits in a magnetic field, in our DFT code (24 atoms): 496 s on 16 vCPUs (Intel Xeon).", "r²SCAN with spin–orbit coupling Fermi sheets at 295 K, with their orbits in a magnetic field, in our DFT code, in which at least one calculation stopped for want of memory: 863 s on 16 vCPUs (AMD EPYC).", "r²SCAN with spin–orbit coupling Fermi sheets at 295 K, with their orbits in a magnetic field, in our DFT code (24 atoms): 594 s on 16 vCPUs (Intel Xeon).", "r²SCAN with spin–orbit coupling Fermi sheets at 0 K, with their orbits in a magnetic field, in our DFT code (24 atoms): 1,062 s on 16 vCPUs (Intel Xeon).", "r²SCAN Fermi sheets at 295 K, for the sum over their triangles, in our DFT code (24 atoms): 893 s on 16 vCPUs (Intel Xeon).", "PBEsol Fermi sheets at 295 K, for the sum over their triangles, in our DFT code (24 atoms): 1,237 s on 16 vCPUs (Intel Xeon).", "LAK Fermi sheets at 295 K, for the sum over their triangles, in our DFT code (24 atoms): 611 s on 16 vCPUs (AMD EPYC).", "HSE06 Fermi sheets at 295 K, for the sum over their triangles, in our DFT code (24 atoms): 4,443 s on 16 vCPUs (Intel Xeon).", "r²SCAN with spin–orbit coupling Fermi sheets at 295 K, for the sum over their triangles, in our DFT code, in which at least one calculation stopped for want of memory: 1,051 s on 16 vCPUs (Intel Xeon).", "r²SCAN with spin–orbit coupling Fermi sheets at 295 K, for the sum over their triangles, in our DFT code (24 atoms): 1,702 s on 32 vCPUs (Intel Xeon)."]}